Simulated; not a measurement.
{"material": "amorphous Si₁₂Se₈₈", "nominal_atomic_percent": {"Se": 88.0, "Si": 12.0}, "how_its_cells_were_made": "A learned potential (a NEP) cooled 6 melts of about 100 atoms (starting temperature 1200 K) at 0.7 K/ps, under 0.3 GPa, and another, PET-MAD, annealed them. VASP, in r²SCAN+rVV10 without spin, then relaxed each glass's atoms and volume at 0 K. The melts were cooled under a load, which was chosen to bring six trial glasses near their measured densities. So fast a quench leaves more disorder than a real glass has, and the composition may really crystallise or unmix.", "cells": 6, "density": {"method": "The volume that VASP's r²SCAN+rVV10 gave after the learned potential's quench.", "known_error": "It was about 4% under the measured density in 32 chalcogenide glasses and films.", "g_per_cm3": 3.9}, "thermal_conductivity": {"method": "Calculated by the harmonic theory of Allen and Feldman, in r²SCAN+rVV10 without spin, by our plane-wave PAW DFT code. That relaxed each cell's atoms again at its volume, to 0.003 eV/Å, and found its force constants by perturbation theory, at 300 eV and Γ. They were interpolated to 4×4×4 wavevectors, with the long-ranged forces of the Born charges. A mode's diffusivity sums its couplings to the others by the heat flux, and we gave that sum's delta function a Gaussian's standard deviation of 0.38 to 0.39 meV, which is four spacings of the lower half of the modes. The modes have Bose–Einstein statistics, and the structure is frozen at every temperature. Anharmonicity, the long free paths of sound waves, any electrons' heat and a film's interfaces are left out.", "known_error": "It usually reads low, and it failed its check on changes. For about 35 chalcogenide glasses and films at room temperature, it gave a median of about 0.75 of the measured value, and 0.6 to 1.15 for eight in ten. Most bulk selenides read about 0.7, as did Ge₂Sb₂Te₅, the best-measured film, while one laboratory's films and two Te-rich glasses mostly read high. It followed the changes among bulk Ge–Ga–Se glasses, but among like tellurides it did worse than assuming none. Other temperatures are unchecked, and many such glasses soften or crystallise below 600 K.", "numerical_tests": "In tests on about ten chalcogenide cells, another k-point moved the value at 300 K by up to 4%, and the recommended 500 eV by about 1% at most. Leaving out the Born charges' forces lowered it by 2 to 6%. VASP's force constants, with our own sum, gave 7% more in one cell. Twice the atoms moved GeSe₂'s by −1 ± 3%.", "cautions": ["Some of these results are doubtful; see the notes after them."], "at_300_k_w_per_m_k": 0.129, "its_standard_error_over_the_cells": 0.003, "by_cell_at_300_k_w_per_m_k": {"1": 0.132, "2": 0.131, "3": 0.129, "4": 0.138, "5": 0.117, "6": 0.128}, "thermal_diffusivity_at_300_k_mm2_per_s": 0.104, "by_temperature_w_per_m_k": {"100 K": 0.118, "150 K": 0.124, "200 K": 0.127, "250 K": 0.128, "300 K": 0.129, "400 K": 0.13, "500 K": 0.131, "600 K": 0.131}, "notes_on_the_results": {"cautions": ["In cells 4 and 6, some interpolated modes away from Γ are imaginary, and are left out."]}}, "minimum_thermal_conductivity": {"method": "Cahill and Pohl's formula, for comparison, with the speeds of sound from Voigt's averages of VASP's r²SCAN+rVV10 elastic constants. For those a learned potential proposed how the ions follow a strain.", "known_error": "It reads high. For about 35 chalcogenides, the value at 300 K was a median 1.3 times the measured one, and 1.1 to 2.1 for eight in ten. Such cells' Young's moduli average about 14% under the measured ones, so the speeds are probably a little low.", "longitudinal_and_transverse_speeds_km_per_s": [2.01, 1.07], "at_300_k_w_per_m_k": 0.23, "at_high_temperature_w_per_m_k": 0.23}, "thermodynamics": {"method": "Our harmonic sums over the same r²SCAN+rVV10 modes of our DFT code, at constant volume.", "known_error": "They weren't checked against measurements. They leave out anharmonicity, expansion, the glass transition and the configurational entropy.", "heat_capacity_j_per_g_k": {"100 K": 0.229, "150 K": 0.272, "200 K": 0.296, "250 K": 0.31, "300 K": 0.318, "400 K": 0.328, "500 K": 0.333, "600 K": 0.336}, "vibrational_entropy_at_300_k_j_per_k_and_mole_of_atoms": 41.3, "zero_point_energy_mev_per_atom": 29.7}, "vibrations": {"method": "Our sums over the same harmonic r²SCAN+rVV10 modes and Allen–Feldman diffusivities of our DFT code, with the cells pooled. A participation ratio is 1 where all atoms share a mode's energy equally.", "known_error": "They weren't checked against measurements. In four cells of various glasses, VASP's wavenumbers agreed within about 5 cm⁻¹ (root mean square). So small a cell describes the lowest band poorly, and overstates a localised mode's participation ratio.", "columns": ["per cent of the modes", "their mean diffusivity in mm²/s", "per cent of the conductivity at 300 K", "their mean participation ratio at Γ", "per cent of the infrared intensity at Γ, by the Born charges of every cell"], "by_wavenumber_per_cm": {"0 to 50": [19.6, 0.259, 52.3, 0.45, 0.8], "50 to 100": [23.7, 0.132, 31.9, 0.4, 2.6], "100 to 150": [17.3, 0.06, 10.4, 0.28, 3.2], "150 to 200": [2.3, 0.009, 0.2, 0.09, 0.8], "200 to 250": [14.2, 0.014, 1.8, 0.11, 6.6], "250 to 300": [10.8, 0.009, 0.8, 0.07, 3.4], "300 to 350": [1.1, 0.002, 0.0, 0.03, 1.0], "350 to 400": [2.8, 0.04, 0.9, 0.04, 34.2], "400 to 450": [4.7, 0.035, 1.2, 0.05, 36.3], "450 to 500": [3.3, 0.019, 0.4, 0.06, 10.9], "500 to 550": [0.1, 0.014, 0.0, 0.03, 0.3]}}, "dielectric_response": {"method": "Perturbation theory in r²SCAN+rVV10 by our DFT code, on one shifted k-point, with the ions' part from the harmonic modes at Γ. One soft mode can dominate that part in a cell, so these are medians over every cell.", "known_error": "These weren't checked against measurements, and defect levels in a quenched cell's gap can inflate them. In 99 chalcogenide cells the electronic constant was a median 6% above that of a method in VASP, and the static one 9%.", "electronic_dielectric_constant": 6.27, "static_dielectric_constant": 7.73, "mean_born_charges_e": {"Se": -0.31, "Si": 2.27}}, "run_times": ["r²SCAN+rVV10 relaxation, perturbation theory with a field and Allen–Feldman sums in our DFT code, 6 runs (100 atoms): 967 to 1,453 s each on 16 vCPUs (AMD EPYC)."]}